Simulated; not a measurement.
{"formula": "Sn3O(PO4)3", "space_group": "P2_1/m", "property": "band gap", "method": {"name": "HSE06, without phonons or spin–orbit coupling, but for the values that name the coupling", "program": "dft", "known_error": "In our tests HSE06 closed several narrow gaps, of up to 0.3 eV, and an optical one of 0.75 eV. A zero can also be false where the real crystal has a lower symmetry."}, "notes": ["The calculation keeps the crystal's symmetry, so it could miss a gap that needs orbitals or charges to order, or atoms to pair."], "values": {"band_gap_eV": 0.0, "band_gap_with_spin_orbit_eV": 0.0}, "structure": {"cell": {"a": 7.609, "b": 6.544, "c": 10.941, "beta": 95.64}, "sites": [["Sn", "2a", 0, 0, 0], ["Sn", "2e", 0.2385, 0.25, 0.5417], ["Sn", "2e", 0.6437, 0.25, 0.7991], ["P", "2e", 0.2379, 0.25, 0.2253], ["P", "2e", 0.3115, 0.25, 0.8793], ["P", "2e", 0.799, 0.25, 0.5215], ["O", "2e", 0.0757, 0.25, 0.1177], ["O", "2e", 0.1552, 0.25, 0.3445], ["O", "2e", 0.3593, 0.25, 0.7433], ["O", "2e", 0.4986, 0.25, 0.9475], ["O", "2e", 0.6639, 0.25, 0.6196], ["O", "2e", 0.8772, 0.25, 0.9102], ["O", "2e", 0.9839, 0.25, 0.5917], ["O", "4f", 0.2088, 0.0558, 0.906], ["O", "4f", 0.237, 0.5661, 0.5634], ["O", "4f", 0.3448, 0.061, 0.2]], "relaxed_in": "r²SCAN", "starting_structure": "a calculated one from the Materials Project"}, "ground_state": {"method": "r²SCAN", "program": "dft", "energy_above_hull_meV_per_atom": 120, "band_gap_eV": 0.0, "band_gap_with_spin_orbit_eV": 0.0, "magnetic_order": "none"}, "notes_on_the_results": {"notes": ["When HSE06 is made self-consistent with spin–orbit coupling, there is still no gap.", "The remaining notes are on the crystal's structure and ground state.", "The ground state's Fermi level lies about 0.7 eV above a gap of about 2.0 eV, with 2 electrons between them for every 38 atoms."]}, "run_times": {"this_property": ["HSE06 single point with band energies (38 atoms, 36 k-points, bands at 9 k-points): 68 s on 32 vCPUs (Intel Xeon).", "r²SCAN+SOC single point with band energies (38 atoms, 60 k-points, with a search for the band edges over many further k-points): 1.8 min on 16 vCPUs (Intel Xeon).", "HSE06+SOC single point with band energies (38 atoms, 36 k-points, bands at 2 k-points): 52 min on 8 vCPUs (Intel Xeon).", "Together these used 8.0 vCPU-hours."]}}